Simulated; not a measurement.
{"formula": "K3Nd2HoO6", "space_group": "C2/m", "property": "relaxed structure and formation energy", "method": {"name": "r²SCAN", "program": "our DFT code", "known_error": "On compounds of trivalent lanthanides with 4f in the core in our tests, it missed measured volumes by 1.5% and five formation enthalpies by 0.1 eV per atom on average. Its competing phases and elements may have used any of our builds. Put on one zero, their energies agreed within 0.13 meV per atom in nine of ten, but about one magnetic run in fifty ended in another state."}, "notes": ["A learned potential took the relaxation's first steps, and DFT finished it. No distortion of lower symmetry was looked for, except any that an order of spins or orbitals brings, so the crystal may be unstable against one.", "The hull is built from a list of measured and predicted phases of these elements, in the same method. Most of those were relaxed by a learned potential and then loosely by DFT, which in a few left the potential's cell as it was.", "A label such as K1 counts that element's sites, in the structure's order.", "The formation energy is relative to bcc K, double hcp Nd, hcp Ho (taken without spin, though weak 5d moments would lower that metal by about 20 meV per atom in r²SCAN with 4f frozen) and O₂ molecules.", "Our list of phases has no other structure of this formula, so none was compared.", "Nd and Ho are calculated as trivalent, with their 4f electrons held in the core, so those moments and levels are left out. Their PAW files are pslibrary's, regenerated with an added f projector that was set by agreement with VASP.", "Holding 4f in the core leaves false steps in formation energy from one lanthanide to the next. In our tests against measurement, and relative to La₂O₃, the sesquioxides in plain r²SCAN are bound too weakly by 0.4 eV for each Pr, 0.25 for Nd and 0.1 for Sm, and too strongly by up to 0.1 for Tb to Er and 0.2 for Tm. Gd's and Lu's, with 4f in the valence, are 0.15 and 0.2 too weak on that scale. The steps are smaller in alloys. The energy above the hull mostly cancels these steps. A frozen 4f shell overstates the lanthanides' contraction. In our r²SCAN tests against measured cells, insulators' volumes were typically 2% too large with Pr or Nd and 1 to 2% too small with Dy to Tm, against 0.5% too large with Y, La or Lu.", "The gap in r²SCAN is usually too narrow, but the 4f levels that are left out, above all Pr's and Tb's, can really lie inside a wide gap, and make the real one narrower still."], "values": {"formation_energy_eV_per_atom": -2.902, "energy_above_hull_meV_per_atom": 7, "band_gap_eV": 4.21, "gap_is_direct": false, "least_direct_gap_eV": 4.29, "density_g_per_cm3": 5.4, "volume_Å3_per_atom": 17.08, "magnetic_order_without_4f_moments": "none", "dimensions_of_bonding": 3, "is_polar": false, "nearest_neighbours_Å": {"Ho–O": 2.3, "Nd–O": 2.41, "K–O": 2.78}, "neighbours": {"K1": "6 O (4 at 2.79 and 2 at 2.88 Å) [KO₆ octahedron, angles 76 to 104°]", "K2": "6 O (2 at 2.78, 2 at 2.79 and 2 at 2.89 Å) [KO₆ octahedron, angles 76 to 103°]", "Nd": "6 O at 2.41 Å [NdO₆ octahedron, angles 80 to 98°]", "Ho": "6 O (2 at 2.30 and 4 at 2.31 Å) [HoO₆ octahedron, angles 84 to 96°]", "O1": "1 Ho at 2.30 Å, 2 Nd at 2.41 Å and 3 K (2 at 2.78 and 1 at 2.88 Å)", "O2": "1 Ho at 2.31 Å, 2 Nd at 2.41 Å and 3 K (2 at 2.79 and 1 at 2.89 Å)"}, "shortest_distances_of_other_pairs_Å": {"K–K": 3.51, "Nd–Nd": 3.56, "Nd–Ho": 3.56, "K–Ho": 3.72, "K–Nd": 3.73}, "lowest_mixture_of_other_formulas": [{"formula": "KNdO2", "space_group": "R-3m", "share_of_atoms": 0.667, "formation_energy_eV_per_atom": -2.833, "structure_is_from": "the Materials Project"}, {"formula": "KHoO2", "space_group": "R-3m", "share_of_atoms": 0.333, "formation_energy_eV_per_atom": -3.06, "structure_is_from": "the Materials Project"}], "energy_above_that_mixture_meV_per_atom": 7}, "structure": {"cell": {"a": 6.165, "b": 10.681, "c": 6.555, "beta": 108.25}, "sites": [["K", "2a", 0, 0, 0], ["K", "4g", 0, 0.3358, 0], ["Nd", "4h", 0, 0.1668, 0.5], ["Ho", "2d", 0, 0.5, 0.5], ["O", "4i", 0.2426, 0, 0.6899], ["O", "8j", 0.2237, 0.3397, 0.6905]], "relaxed_in": "r²SCAN", "before_relaxation": {"source": "a calculated one from the Alexandria database", "space_group": "C2/m", "cell": {"a": 6.209, "b": 10.757, "c": 6.625, "beta": 108.19}, "sites": [["K", "2a", 0, 0, 0], ["K", "4g", 0, 0.3356, 0], ["Nd", "4h", 0, 0.1667, 0.5], ["Ho", "2d", 0, 0.5, 0.5], ["O", "4i", 0.2408, 0, 0.6883], ["O", "8j", 0.2239, 0.3391, 0.6889]]}}, "notes_on_the_results": {"notes": ["Through its 6 O, Nd shares edges with 3 Nd and 3 Ho. Through its 6 O, Ho shares edges with 6 Nd. That count leaves out K.", "No moments survive from a start with parallel spins.", "The band gap is indirect, from Γ to the zone-boundary point k = (0, 1, 0). The least direct gap lies at the zone-boundary point k = (0.5, 0.5, −0.5). Here k is in the reciprocal axes of the conventional cell."]}, "run_times": {"relaxation_and_ground_state": ["The learned potential PET-OMat, first guess at the structure, which DFT may not use (12 atoms): 13 s on 4 vCPUs (AMD EPYC).", "Our DFT code, r²SCAN single point, 2 runs (12 atoms): 20 s (45 k-points, spin-polarised) and 33 s (192 k-points) on 4 vCPUs (Intel Xeon).", "Our DFT code, r²SCAN relaxation (12 atoms, 45 k-points, 6 steps): 25 s on 4 vCPUs (Intel Xeon).", "Our DFT code, r²SCAN single point with band energies (12 atoms, 45 k-points, bands at 118 k-points): 15 s on 16 vCPUs (Intel Xeon).", "Our DFT code, r²SCAN single point with band energies, 2 runs (12 atoms, 45 k-points): 17 s (bands at 27 k-points) and 21 s (bands at 53 k-points) on 4 vCPUs (Intel Xeon).", "Together these used 13 vCPU-minutes."]}}